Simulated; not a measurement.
{"formula": "BaPt2In9", "space_group": "P6/mmm", "property": "optical response and colour of a metal", "method": {"name": "r²SCAN", "program": "dft", "known_error": "In our tests on 21 metals, its reflectance near 633 nm missed the measured one by 4 percentage points in the median, but by 19 to 28 in copper, TiN and AuAl₂, and in an earlier test by 38 in VN."}, "notes": ["The spectrum is that of independent particles, without local fields or spin–orbit coupling. The free electrons' damping isn't calculated, but taken as 0.1 eV. The transitions between bands are smeared by 0.1 eV, and their lifetimes, which would smooth peaks and dips, are left out.", "A reflectance is a flat surface's at normal incidence, and the colour is that of its mirror reflection in daylight. They and ε are means over polarisations. The film is free-standing and has that mean ε, and the sunlight is AM1.5G. The sphere is far smaller than the wavelength, and a value for a range is a mean over photon energy.", "The lowest plasmon is taken as the first energy at which ε₁ rises through zero with an ε₂ under 2, or under 5 if that zero is sharp. The strongest peak of energy loss can lie far higher. Over 8 eV ε₁ often grazes zero, so the plasmon can be many eV wide, and another zero could have counted. Its energy hasn't been tested against measurement."], "structure": {"cell": {"a": 9.025, "c": 4.383}, "sites": [["Ba", "1a", 0, 0, 0], ["Pt", "2c", "1/3", "2/3", 0], ["In", "3f", 0.5, 0, 0], ["In", "6m", 0.2057, 0.4114, 0.5]], "relaxed_in": "r²SCAN", "starting_structure": "a calculated one from the Alexandria database"}, "values": {"unscreened_plasma_energy_of_free_electrons_eV": 3.52, "least_unscreened_plasma_energy_over_polarisations_eV": 3.45, "polarisation_of_plasmon_and_onset": "none, as they are those of the mean ε", "lowest_plasmon_eV": 11.43, "interband_onset_eV": null, "reflectance_percent": {"450 nm": 67, "550 nm": 69, "633 nm": 72, "650 nm": 72}, "permittivity_at_633_nm": {"ε1": -18, "ε2": 26}, "interband_ε2": {"0.5 eV": 64, "0.75 eV": 70, "1 eV": 53, "1.25 eV": 46, "1.5 eV": 52, "2 eV": 25, "3 eV": 11, "5 eV": 4.7}, "plasmonic_quality_−ε1/ε2_at_633_nm": 0.68, "colour_CIELAB": {"L*": 87, "a*": 1, "b*": 2, "C*": 2}, "sunlight_absorbed_by_an_opaque_piece_percent": 31, "daylight_through_a_10_nm_film_percent": 19, "width_of_hyperbolic_range_eV": 0.0, "absorption_of_a_small_sphere_in_water_um2_per_um3": {"400 to 700 nm": 13, "700 to 1350 nm": 2.9}, "mean_interband_ε2_from_800_to_2500_nm": 56}, "ground_state": {"method": "r²SCAN", "program": "dft", "energy_above_hull_meV_per_atom": 99, "magnetic_order": "none"}, "notes_on_the_results": {"notes": ["The free electrons' plasma energy is 3.52 eV (3.4 across c and 3.7 along c). The mean ε₁ first rises through zero at 0.55 eV, but with an ε₂ of 67 that is too damped to count as a plasmon. The lowest zero that is sharp, or has little loss, is the plasmon at 11.43 eV.", "The mean ε₂ of the transitions between bands is already over 1 at 0.3 eV, the lowest energy that is looked at, so no onset is given. A clear window, in which it stays under 1 just above the plasmon, is looked for only where the plasmon lies under 5 eV.", "At 633 nm, by axis, ε is −22 + 27i across c and −8.9 + 25i along c. Depending on the polarisation, it reflects 75% across c and 65% along c, a contrast of 11 points by the unrounded values.", "The absorption of a small sphere of it in water has no strong, clear peak between 0.5 and 5 eV, but rises to 111 μm² per μm³ by 5 eV. The sphere's plasmon needs ε₁ near −3.5 and a small ε₂.", "From 0.83 eV to 1.26 eV, ε₁ is negative for one polarisation and positive for another, and that is the widest of several such stretches. But to count as hyperbolic it has to be larger in size than ε₂ in both, and no such range is 0.05 eV wide. Within that stretch it comes nearest at 1.08 eV, where ε is −9.0 + 58i across c and 9.2 + 32i along c."]}, "run_times": {"this_property": ["r²SCAN single point with independent-particle optics (12 atoms, 250 k-points, 184 bands, k·p interpolation between the k-points): 3.1 min on 4 vCPUs (Intel Xeon)."]}}